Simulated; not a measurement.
{"formula": "InRhO3", "space_group": "Pnma", "property": "Seebeck coefficient against doping and temperature", "of": {"carriers": "electrons"}, "method": {"name": "Boltzmann equation at a constant relaxation time, on HSE06's bands with spin–orbit coupling, as our own script fitted them to its levels and r²SCAN's", "program": "The DFT code and BoltzTraP2 26.3.1", "known_error": "In our tests on 16 doped crystals with gaps under 1 eV in r²SCAN, it missed 66 measured coefficients by 20 μV/K in the median, and nine in ten by under 70."}, "notes": ["BoltzTraP2 interpolated the bands from 264 k-points that symmetry leaves distinct, and misses further points near the edges by about 1 meV.", "Each mass is that of one parabolic band with as many electrons and the same conductivity or Seebeck coefficient.", "The values without an axis are for grains of all orientations side by side.", "While one sign of carrier conducts, the coefficient depends on how the relaxation time changes with energy, and not on its length. The second set of values has scattering in proportion to the density of states, which in doped crystals missed measurements by more, nearly always falling short, and sometimes had the wrong sign.", "Doping only moves the Fermi level in the static crystal's bands, which is crude at 10²¹ per cm³. Phonon drag and polarons are left out, and whether the crystal can be so doped or so heated isn't calculated.", "The remaining notes are on the crystal's structure and ground state.", "A real form can lie above another if it is made at high pressure or temperature. DFT can also misrank two forms, as r²SCAN puts rutile above anatase, and hcp Co above bcc.", "The gap of an oxide of Zn, Cd, In or tetravalent Sn in r²SCAN is often half the real one."], "caution": "The crystal's structure or ground state is in some doubt; see the notes after the results.", "values": {"net_doping_per_cm3": [1e+18, 1e+19, 1e+20, 1e+21], "seebeck_coefficient_microvolt_per_K": {"300 K": [-366, -183, -62, -65], "600 K": [-480, -288, -138, -103], "900 K": [-582, -388, -222, -138]}, "seebeck_coefficient_with_scattering_by_density_of_states_microvolt_per_K": {"300 K": [-309, -130, -33, 75], "600 K": [-408, -218, -62, 63], "900 K": [-479, -284, -108, 30]}, "seebeck_coefficient_by_axis_microvolt_per_K": {"a": {"300 K": [-361, -177, -49, -24], "600 K": [-459, -265, -103, -56], "900 K": [-538, -343, -172, -101]}, "b": {"300 K": [-372, -191, -77, -74], "600 K": [-505, -314, -168, -115], "900 K": [-619, -425, -257, -148]}, "c": {"300 K": [-364, -180, -49, -57], "600 K": [-462, -268, -108, -90], "900 K": [-548, -353, -186, -128]}}, "conductivity_over_relaxation_time_1e18_per_ohm_m_s": {"300 K": [0.071, 0.69, 6.5, 28], "600 K": [0.064, 0.63, 5.5, 27], "900 K": [0.049, 0.48, 4.2, 25]}, "conductivity_over_relaxation_time_by_axis_1e18_per_ohm_m_s": {"a": {"300 K": [0.064, 0.6, 4.9, 10], "600 K": [0.052, 0.51, 3.8, 10], "900 K": [0.034, 0.34, 2.6, 9.7]}, "b": {"300 K": [0.083, 0.81, 9.4, 61], "600 K": [0.083, 0.83, 8.5, 57], "900 K": [0.075, 0.74, 7.1, 53]}, "c": {"300 K": [0.067, 0.64, 5.3, 13], "600 K": [0.056, 0.55, 4.2, 13], "900 K": [0.038, 0.37, 3.0, 13]}}, "fermi_level_above_the_conduction_band_bottom_eV": {"300 K": [-0.04, 0.03, 0.18, 0.38], "600 K": [-0.15, -0.03, 0.15, 0.36], "900 K": [-0.3, -0.12, 0.08, 0.32]}, "conductivity_mass_in_electron_masses": {"300 K": [0.39, 0.41, 0.43, 1.0], "600 K": [0.44, 0.45, 0.51, 1.0], "900 K": [0.57, 0.58, 0.67, 1.1]}, "seebeck_mass_in_electron_masses": {"300 K": [0.37, 0.39, 0.46, 2.2], "600 K": [0.45, 0.46, 0.58, 1.9], "900 K": [0.66, 0.68, 0.84, 1.8]}, "highest_power_factor_over_relaxation_time_1e10_W_per_m_K2_s": {"300 K": 12, "600 K": 29, "900 K": 48}, "doping_at_that_power_factor_per_cm3": {"300 K": 1e+21, "600 K": 1e+21, "900 K": 1e+21}, "seebeck_coefficient_at_that_power_factor_microvolt_per_K": {"300 K": -65, "600 K": -103, "900 K": -138}, "with_a_coefficient_of_at_least_100_microvolt_per_K": {"highest_power_factor_over_relaxation_time_1e10_W_per_m_K2_s": {"300 K": 2.8}, "doping_at_that_power_factor_per_cm3": {"300 K": 4e+19}, "seebeck_coefficient_at_that_power_factor_microvolt_per_K": {"300 K": -100}}, "gap_of_these_bands_eV": 2.17}, "structure": {"cell": {"a": 5.435, "b": 7.729, "c": 5.255}, "sites": [["In", "4c", 0.0646, 0.25, 0.4744], ["Rh", "4a", 0, 0, 0], ["O", "4c", 0.431, 0.25, 0.6374], ["O", "8d", 0.1983, 0.5775, 0.695]], "relaxed_in": "r²SCAN", "starting_structure": "a calculated one from the Materials Project"}, "ground_state": {"method": "r²SCAN", "program": "dft", "energy_above_hull_meV_per_atom": 47, "magnetic_order": "none"}, "notes_on_the_results": {"notes": ["The bands are r²SCAN's, corrected by a fit to HSE06's own levels at 52 k-points. Near the edges the fit misses a point that is left out of it by about 8 meV, on average.", "The bands have a gap of 2.17 eV, against a gap of 0.91 eV in r²SCAN with spin–orbit coupling.", "Within 0.3 eV of their bottom, the conduction bands have minima at Γ (one valley).", "The highest power factor is sought among the dopings of 10¹⁷ to 10²¹ per cm³ that give the coefficient the carriers' own sign, and leave the Fermi level within 0.5 eV of the gap. At 300, 600 and 900 K it is still rising at one of those limits. At 300 K its coefficient is under 100 μV/K in size, so the carriers' own conduction of heat would leave a poor thermoelectric.", "The remaining notes are on the crystal's structure and ground state.", "Another structure of this formula, one from the Materials Project in space group P2_1/c, lies 30 meV per atom below the crystal."]}, "run_times": {"this_property": ["r²SCAN+SOC single point with band energies, 7 runs (20 atoms, 90 k-points): from 15 s (bands at 29 k-points) to 42 s (bands at 45 k-points) on 16 vCPUs, summing to 3.5 min.", "Gaussian-process model of a hybrid's correction to the bands, 4 runs: 1 to 3 s each on 4 vCPUs (Intel Xeon), summing to 9 s.", "HSE06+SOC single point with band energies, 6 runs (20 atoms, 24 k-points, light settings): from 76 s (bands at 9 k-points) to 1.8 min (bands at 6 k-points) on 32 vCPUs (AMD EPYC), summing to 9.8 min.", "BoltzTraP2, band interpolation and Boltzmann transport (20 atoms, 17 bands, 264 irreducible k-points): 7 s on 4 vCPUs (Intel Xeon).", "BoltzTraP2, band interpolation and search for valleys (20 atoms, 17 bands, 264 irreducible k-points): 3 s on 4 vCPUs (Intel Xeon).", "Together these used 6.2 vCPU-hours."]}}